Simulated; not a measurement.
{"formula": "LiCa2IO6", "space_group": "P2_1/c", "property": "electric field gradients and quadrupole couplings", "method": {"name": "r²SCAN", "program": "dft", "known_error": "In our tests on 74 crystals, 83 quadrupole couplings of various elements lay typically 10% from the measured ones, and within 25% four times in five, though small ones can be far off."}, "notes": ["The gradients are for atoms at rest. Vzz is the tensor's principal value of largest size. A coupling is the size of eQVzz/h, for the isotope's tabulated quadrupole moment Q (Stone, IAEA, INDC(NDS)-0833, 2021). A site's number counts its element's sites in the structure's order.", "Spin–orbit coupling is left out, which can move the gradients at and beside I. In our tests it moved some heavy elements' by next to nothing, and Bi's in Bi₂Se₃ by over half.", "The remaining notes are on the crystal's structure and ground state.", "The gap in r²SCAN is typically 20 to 30% too narrow, by our tests."], "caution": "Some of these results are doubtful; see the notes after them.", "values": {"sites": {"Li": {"Vzz_1e21_V_per_m2": -0.046, "asymmetry": 0.49, "isotope": "7Li", "quadrupole_coupling_size_MHz": 0.045, "highest_NQR_line_MHz": 0.023}, "Ca": {"Vzz_1e21_V_per_m2": -2.26, "asymmetry": 0.32, "isotope": "43Ca", "quadrupole_coupling_size_MHz": 2.23, "highest_NQR_line_MHz": 0.473}, "I": {"Vzz_1e21_V_per_m2": 0.6, "asymmetry": 0.89, "Vzz_axis": "at 35° to its shortest bond (to O)", "isotope": "127I", "quadrupole_coupling_size_MHz": 10.0, "highest_NQR_line_MHz": 2.7}, "O1": {"Vzz_1e21_V_per_m2": 13.4, "asymmetry": 0.12, "isotope": "17O", "quadrupole_coupling_size_MHz": 8.31, "highest_NQR_line_MHz": 2.48}, "O2": {"Vzz_1e21_V_per_m2": 13.6, "asymmetry": 0.13, "isotope": "17O", "quadrupole_coupling_size_MHz": 8.44, "highest_NQR_line_MHz": 2.52}, "O3": {"Vzz_1e21_V_per_m2": 13.6, "asymmetry": 0.06, "isotope": "17O", "quadrupole_coupling_size_MHz": 8.39, "highest_NQR_line_MHz": 2.52}}}, "structure": {"cell": {"a": 5.436, "b": 5.614, "c": 9.365, "beta": 124.93}, "sites": [["Li", "2a", 0, 0, 0], ["Ca", "4e", 0.2346, 0.0556, 0.7477], ["I", "2d", 0.5, 0, 0.5], ["O", "4e", 0.1767, 0.1861, 0.4574], ["O", "4e", 0.268, 0.7234, 0.4489], ["O", "4e", 0.3559, 0.0318, 0.2648]], "relaxed_in": "r²SCAN", "starting_structure": "a guess, made by putting other elements into another crystal's structure, and relaxing or resizing it with learned potentials"}, "ground_state": {"method": "r²SCAN", "program": "dft", "energy_above_hull_meV_per_atom": 0, "magnetic_order": "none"}, "notes_on_the_results": {"notes": ["By Löwdin's projections, I's p orbital along the axis of Vzz holds 0.83 electrons, and the two across it 0.83 each on average. These counts move charge from anions to cations, so they compare only between sites with like neighbours, and to about 0.03 electron. In our tests an imbalance of under 0.2 electron followed the gradient poorly.", "Where the asymmetry is near 1, Vzz's sign and axis say little."]}, "run_times": {"this_property": ["r²SCAN single point with electric field gradients (20 atoms, 168 k-points): 13 s on 16 vCPUs (Intel Xeon).", "r²SCAN single point (20 atoms, 168 k-points): 21 s on 16 vCPUs (Intel Xeon).", "Together these used 9.1 vCPU-minutes."]}}